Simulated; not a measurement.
{"material": "amorphous Si₈₈Mg₁₂ oxynitride with 6% N", "family": "silicate glasses and oxynitrides", "design": {"base": "Si", "second": "Mg", "second_percent": 12, "third": null, "third_percent": 0, "fourth": null, "fourth_percent": 0, "nitrogen": 6}, "nominal_atomic_percent": {"Mg": 4.25, "N": 3.88, "O": 60.73, "Si": 31.15}, "method": "One cell of this glass, which learned potentials quenched from the melt and DFT then relaxed. One cell's values scatter about the glass's. Springs kept the hot anions from pairing. So fast a quench leaves more disorder than a real glass has, and the composition may really crystallise or unmix. VASP then calculated the cells in r²SCAN+rVV10 at one k-point, without spin. A cell counts as relaxed if no force is over 0.15 eV/Å. A learned potential proposes how the ions follow a strain or a field, and directions in which it slides are pinned. That can leave one cell's modulus a fifth too high. The moduli are Voigt's averages, an upper bound. Neighbours are counted within 1.32 times the cation's usual distance to its three nearest anions, and their means are over the cations. The mean bond length averages each kind of bond's median. The formation energy is from the elements' crystals and molecules, whose runs had their own cutoff and k-meshes, with no correction. The electrons' responses are plain r²SCAN's. The spectrum is of independent electrons on a finer mesh, with the empty bands raised by HSE06's shift. Tauc's line is fitted where α is 30,000 to 200,000 per cm, and no gap is given where it ends well below the cells' lowest transitions. The index is at 633 nm, from ε∞ in a finite field, with that spectrum's dispersion.", "check_against_measurements": {"summary": "Against measurements on dense films and bulk glasses of oxides and oxynitrides, this method's mean error, and its root-mean-square error in a change, were: density 1% low and 5% (45 cases); Young's modulus 18% low and 21% (29 cases); index 1% high and 3% (34 cases); dielectric constant κ 3% low and 37% (76 cases); Tauc gap 13% low and 23% (31 cases, and 1 with no value). Over amorphous materials of all sorts, they were 1% high and 2% for 50 bond lengths, and 1% high and 13% for 53 coordination numbers. No formation energy or thermal conductivity was compared.", "properties": {"density": {"bar": "met", "least_change_taken_as_resolved": "12%"}, "Young's modulus": {"bar": "missed, with an error in a change of 21% (23% among films), against a bar of 11% and 64% for predicting no change", "least_change_taken_as_resolved": "26%"}, "refractive index": {"bar": "missed, with an error in a change of 4.1% among films, against a bar of 3.5% and 19% for predicting no change", "least_change_taken_as_resolved": "7%"}, "dielectric constant κ": {"bar": "missed, with an error in a change of 37% (45% among films), against a bar of 15% and 90% for predicting no change", "least_change_taken_as_resolved": "57%"}, "Tauc gap": {"bar": "missed, with an error in a change of 23%, against a bar of 9% and 39% for predicting no change", "least_change_taken_as_resolved": "26%"}, "mean bond length": {"bar": "missed, with an error in a change of 2.7% among films, against a bar of 2% and 22% for predicting no change", "least_change_taken_as_resolved": "4%"}, "mean coordination number": {"bar": "missed, with an error in a change of 13% (15% among films), against a bar of 10% and 69% for predicting no change", "least_change_taken_as_resolved": "17%"}}}, "atoms_in_the_cell": {"Mg": 4, "N": 4, "O": 60, "Si": 31}, "density_g_per_cm3": 2.418, "youngs_modulus_gpa": 87.672, "mean_coordination": 4.029, "mean_bond_length_angstrom": 1.677, "formation_energy_ev_per_atom": -2.816, "bulk_modulus_gpa": 51.33, "shear_modulus_gpa": 36.069, "failures": [], "structure_from_the_learned_potential": {"cubic_cell_side_angstrom": 11.1, "positions_angstrom": {"Mg": [[8.417, 5.349, 1.934], [10.188, 4.534, 10.922], [9.923, 4.202, 5.148], [10.8, 1.003, 10.344]], "N": [[2.313, 8.371, 10.58], [0.428, 5.28, 4.234], [7.533, 3.193, 8.678], [6.9, 9.805, 9.588]], "O": [[4.786, 8.424, 9.913], [8.232, 8.597, 4.607], [4.815, 0.178, 10.553], [5.672, 9.377, 1.105], [1.051, 9.37, 1.517], [3.652, 5.912, 10.432], [0.702, 10.775, 3.572], [1.534, 3.106, 8.311], [1.754, 7.357, 5.791], [3.149, 7.199, 8.203], [6.547, 6.956, 5.584], [8.381, 5.573, 7.76], [8.706, 0.87, 9.587], [10.398, 3.633, 6.986], [1.52, 10.078, 6.072], [3.317, 3.011, 6.223], [1.348, 1.454, 5.393], [3.779, 8.848, 6.299], [7.919, 7.157, 2.322], [6.655, 2.323, 4.042], [6.663, 0.631, 7.885], [2.075, 0.85, 1.766], [9.223, 9.571, 2.47], [10.764, 5.182, 9.003], [7.705, 0.206, 5.235], [3.952, 10.46, 2.766], [3.76, 4.408, 8.348], [10.563, 6.335, 6.526], [10.343, 7.429, 3.275], [5.875, 4.726, 10.082], [5.829, 4.71, 4.522], [3.668, 0.422, 6.235], [1.367, 6.786, 1.847], [3.996, 2.977, 10.479], [10.278, 10.947, 5.548], [0.502, 9.03, 8.776], [4.061, 6.228, 5.88], [7.887, 3.708, 5.948], [8.037, 11.049, 0.717], [8.413, 4.312, 3.614], [9.585, 9.697, 10.272], [1.251, 11.033, 10.297], [5.7, 8.841, 3.912], [6.354, 9.289, 6.594], [1.739, 5.047, 6.684], [6.45, 2.281, 10.938], [8.991, 1.475, 7.111], [6.451, 11.081, 2.934], [10.389, 5.231, 1.66], [8.585, 10.052, 7.423], [10.917, 7.623, 11.003], [8.23, 4.326, 0.125], [2.859, 10.117, 8.39], [9.535, 7.479, 8.774], [3.492, 1.712, 3.914], [4.541, 1.693, 1.565], [8.761, 1.08, 2.996], [10.597, 2.863, 9.808], [5.985, 4.927, 7.124], [10.601, 0.425, 1.296]], "Si": [[10.417, 8.438, 9.688], [7.16, 3.794, 4.455], [5.453, 9.848, 2.662], [1.769, 9.744, 9.549], [6.712, 8.492, 5.165], [5.465, 9.73, 10.607], [8.239, 10.558, 10.303], [7.084, 3.661, 10.309], [2.599, 3.892, 7.372], [1.197, 7.965, 0.742], [3.488, 7.423, 9.787], [7.925, 1.598, 8.317], [0.892, 10.872, 1.981], [8.879, 8.111, 3.144], [6.99, 10.1, 7.842], [0.118, 6.118, 2.777], [0.7, 11.083, 5.136], [3.166, 7.376, 6.583], [3.514, 0.91, 2.518], [11.075, 3.584, 8.411], [2.97, 1.666, 5.437], [0.865, 6.002, 5.681], [7.452, 4.331, 7.406], [7.374, 0.913, 3.83], [9.869, 6.127, 7.962], [5.562, 5.717, 5.772], [2.975, 10.161, 6.774], [8.925, 0.083, 6.294], [4.281, 4.492, 9.861], [4.914, 1.747, 11.099], [9.129, 11.041, 1.91]]}}, "structure_relaxed_by_dft": {"cubic_cell_side_angstrom": 11.086, "positions_angstrom": {"Mg": [[8.403, 5.35, 1.918], [10.176, 4.524, 10.908], [9.891, 4.217, 5.13], [10.789, 1.01, 10.335]], "N": [[2.322, 8.364, 10.576], [0.422, 5.272, 4.226], [7.53, 3.187, 8.666], [6.898, 9.777, 9.578]], "O": [[4.781, 8.403, 9.884], [8.23, 8.582, 4.614], [4.81, 0.164, 10.535], [5.664, 9.345, 1.103], [1.045, 9.359, 1.513], [3.633, 5.898, 10.428], [0.734, 10.75, 3.572], [1.52, 3.093, 8.278], [1.742, 7.359, 5.774], [3.118, 7.187, 8.193], [6.548, 6.938, 5.594], [8.36, 5.569, 7.764], [8.698, 0.865, 9.584], [10.358, 3.644, 6.971], [1.515, 10.078, 6.094], [3.323, 3.025, 6.207], [1.358, 1.459, 5.388], [3.777, 8.84, 6.298], [7.911, 7.16, 2.319], [6.636, 2.322, 4.03], [6.658, 0.626, 7.874], [2.079, 0.856, 1.758], [9.224, 9.568, 2.487], [10.753, 5.184, 8.986], [7.689, 0.21, 5.231], [3.942, 10.438, 2.761], [3.741, 4.409, 8.343], [10.536, 6.333, 6.507], [10.338, 7.419, 3.269], [5.861, 4.717, 10.066], [5.809, 4.707, 4.514], [3.676, 0.429, 6.235], [1.374, 6.773, 1.846], [3.986, 2.965, 10.468], [10.262, 10.95, 5.516], [0.52, 9.018, 8.764], [4.05, 6.224, 5.874], [7.873, 3.708, 5.932], [8.022, 11.026, 0.727], [8.396, 4.321, 3.601], [9.588, 9.694, 10.26], [1.251, 11.023, 10.293], [5.693, 8.811, 3.911], [6.342, 9.278, 6.589], [1.73, 5.056, 6.679], [6.447, 2.27, 10.916], [8.992, 1.469, 7.106], [6.442, 11.053, 2.932], [10.374, 5.226, 1.648], [8.584, 10.031, 7.408], [10.908, 7.612, 10.985], [8.218, 4.324, 0.119], [2.878, 10.115, 8.397], [9.519, 7.484, 8.754], [3.506, 1.707, 3.909], [4.552, 1.683, 1.562], [8.748, 1.091, 2.996], [10.577, 2.862, 9.792], [5.965, 4.911, 7.121], [10.591, 0.428, 1.298]], "Si": [[10.41, 8.432, 9.67], [7.141, 3.793, 4.44], [5.443, 9.818, 2.659], [1.783, 9.735, 9.549], [6.704, 8.474, 5.166], [5.461, 9.701, 10.592], [8.229, 10.537, 10.3], [7.073, 3.654, 10.288], [2.59, 3.895, 7.356], [1.2, 7.955, 0.744], [3.48, 7.406, 9.773], [7.921, 1.591, 8.311], [0.899, 10.862, 1.978], [8.875, 8.106, 3.148], [6.987, 10.078, 7.839], [0.122, 6.103, 2.769], [0.707, 11.071, 5.133], [3.15, 7.37, 6.573], [3.518, 0.908, 2.511], [11.048, 3.582, 8.391], [2.982, 1.671, 5.429], [0.855, 6.001, 5.668], [7.44, 4.323, 7.396], [7.356, 0.91, 3.824], [9.848, 6.129, 7.946], [5.548, 5.707, 5.77], [2.98, 10.156, 6.779], [8.916, 0.081, 6.28], [4.267, 4.483, 9.855], [4.911, 1.733, 11.078], [9.119, 11.033, 1.915]]}}, "run_times": ["melt and quench on the learned potential PET-MAD-S 1.6 (with VASP's single points, to correct its pressure), 6 runs (99 to 102 atoms): 6,789 to 7,470 s each on 4 vCPUs (AMD EPYC).", "r²SCAN+rVV10 relaxation in VASP, 6 runs (99 to 102 atoms): 205 to 809 s each on 16 vCPUs (AMD EPYC, Intel Xeon).", "r²SCAN response to a field in VASP, 4 runs (99 to 102 atoms): 1,165 to 1,761 s each on 16 vCPUs (AMD EPYC).", "r²SCAN response to a field in VASP (again, by damped steps, as the Born charges had missed their sum rule), 3 runs (99 to 101 atoms): 1,643 to 2,601 s each on 16 vCPUs (AMD EPYC).", "r²SCAN+rVV10 force constants in VASP, 4 runs (99 to 102 atoms): 596 to 728 s each on 16 vCPUs (AMD EPYC).", "r²SCAN+rVV10 elastic constants in VASP, 6 runs (99 to 102 atoms): 736 to 1,364 s each on 16 vCPUs (AMD EPYC, Intel Xeon).", "HSE06 levels in VASP, 4 runs (99 to 102 atoms): 162 to 194 s each on 16 vCPUs (AMD EPYC, Intel Xeon).", "r²SCAN optical spectrum in VASP, 4 runs (99 to 102 atoms): 315 to 796 s each on 16 vCPUs (AMD EPYC, Intel Xeon)."]}